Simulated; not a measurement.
{"formula": "CuAlTe2", "space_group": "I-42d", "property": "core-level binding energy in X-ray photoemission", "of": {"line": "Te 3d5/2"}, "method": {"name": "HSE06 without the valence electrons' spin–orbit coupling, with a core electron taken out of one atom in a supercell of 64 atoms, and the valence electrons relaxed (ΔSCF)", "program": "dft", "known_error": "In our tests without moments, this calculation in HSE06 put 15 measured lines of elements past Ti too low by 0.4 to 2.8 eV, so only differences between one element's crystals should be set against measurements."}, "notes": ["The hole leaves the supercell charged. The DFT code adds 0.20 eV for its periodic images, with the electrons' permittivity of 8.5 to 8.6 that it gives in r²SCAN.", "Counted from the valence band's top, an energy tells as much of that top as of the atom's charge, and a spectrum that is counted from the Fermi level would lie higher.", "If the valence band's top is mainly of the p states of Te, spin–orbit coupling would raise it, and the energy with it, by tenths of an eV.", "The energies are the calculation's own, with no measured line to set their scale. In the supercell, the DFT code's search for a lower state of the electrons was off. Satellites, vibrations and surfaces are left out.", "The remaining notes are on the crystal's structure and ground state.", "r²SCAN+rVV10 puts Cu's and Ag's filled d levels too high, so such a compound's gap is typically 0.6 to 1.1 eV too narrow, and can close.", "With spin–orbit coupling a gap in r²SCAN+rVV10 is usually too narrow, so it needn't be nearer the real one than the gap without."], "structure": {"cell": {"a": 6.014, "c": 11.955}, "sites": [["Cu", "4a", 0, 0, 0], ["Al", "4b", 0, 0, 0.5], ["Te", "8d", 0.2408, 0.25, 0.125]], "relaxed_in": "r²SCAN+rVV10", "starting_structure": "a calculated one from the Materials Project"}, "values": {"binding_energy_from_the_valence_band_top_eV": 569.59, "counted_from": "the valence band's top"}, "ground_state": {"method": "r²SCAN+rVV10", "program": "dft", "energy_above_hull_meV_per_atom": 0, "magnetic_order": "none"}, "notes_on_the_results": {"notes": ["The same calculation in plain r²SCAN gives 572.73 eV. Part of that difference is the core's own, and alike in all of the element's crystals."]}, "run_times": {"this_property": ["HSE06 single point (8 atoms, 72 k-points): 32 s on 16 vCPUs (AMD EPYC).", "r²SCAN DFPT permittivity and Born charges with their ground state (8 atoms, 5×5×5 k-mesh, 7×7×7 k-mesh for the density and further k-points of its own for the field's response): 38 s on 16 vCPUs (AMD EPYC).", "pydefect, image-charge correction: 2 s on 4 vCPUs (AMD EPYC).", "HSE06 ΔSCF core-level binding energy from a ground state and a spin-polarised core-hole run (64 atoms, 9 k-points): 2.0 h on 32 vCPUs (Intel Xeon).", "r²SCAN+rVV10 single point (8 atoms, 72 k-points): 8 s on 4 vCPUs (AMD EPYC).", "r²SCAN single point (8 atoms, 72 k-points): 8 s on 4 vCPUs (AMD EPYC).", "r²SCAN ΔSCF core-level binding energy from a ground state and a spin-polarised core-hole run (64 atoms, 9 k-points): 3.5 min on 16 vCPUs (AMD EPYC).", "Together these used 66 vCPU-hours."]}}